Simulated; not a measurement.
{"formula": "MnPdRh2S8", "space_group": "P2/m", "property": "band gap", "method": {"name": "HSE06, without phonons or spin–orbit coupling", "program": "dft", "known_error": "In our tests HSE06 left no gap in two magnets that are measured to have one of about 1 eV or more."}, "notes": ["The calculation keeps the crystal's symmetry, so it could miss a gap that needs orbitals or charges to order, or atoms to pair.", "Spin–orbit coupling, which is left out, can open a gap in a partly filled 4d or 5d shell.", "The remaining notes are on the crystal's structure and ground state.", "Without a U, r²SCAN can turn an insulating sulfide or selenide with moments into a metal, as r²SCAN did GaV₄S₈ in our tests, though most such metals had no gap in HSE06 either.", "r²SCAN can give a metal moments that are too large, or that the real one lacks, and can choose the wrong order."], "structure": {"cell": {"a": 4.719, "b": 7.374, "c": 5.886, "beta": 89.55}, "sites": [["Mn", "1a", 0, 0, 0], ["Pd", "1b", 0, 0.5, 0], ["Rh", "2l", 0.5, 0.2504, 0.5], ["S", "2m", 0.1877, 0, 0.3997], ["S", "2n", 0.1857, 0.5, 0.4017], ["S", "4o", 0.3297, 0.2528, 0.884]], "relaxed_in": "r²SCAN", "starting_structure": "a calculated one from the Alexandria database"}, "values": {"band_gap_eV": 0.0}, "ground_state": {"method": "r²SCAN", "program": "dft", "energy_above_hull_meV_per_atom": 137, "band_gap_eV": 0.0, "magnetic_order": "ferrimagnetic"}, "notes_on_the_results": {"notes": ["Neither spin has a gap at the Fermi level in HSE06."]}, "run_times": {"this_property": ["HSE06 single point with band energies, 2 runs (12 atoms, 84 k-points, bands at 17 k-points, spin-polarised): 66 to 75 s each on 16 vCPUs (AMD EPYC).", "PBEsol+U single point, 6 runs (12 atoms, 12 k-points, spin-polarised): 9 to 67 s each on 4 vCPUs (Intel Xeon), summing to 2.2 min.", "PBEsol+U search for the lowest filling of the orbitals (12 atoms, 12 k-points, spin-polarised, light settings): 30 s on 4 vCPUs (Intel Xeon).", "Together these used 48 vCPU-minutes."]}}